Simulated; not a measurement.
{"formula": "Co2Ni3", "space_group": "I4/mmm", "property": "orbital make-up of the electronic states", "method": {"name": "r²SCAN, with Löwdin's projections of the states", "program": "our DFT code", "known_error": "In our tests on 61 crystals, our DFT code and VASP agreed within 0.05 eV on a centre and 1 point on a share nine times in ten, but another choice of orbitals often changes a share by 10 to 60% of itself, and typically moves a centre by 0.1 eV, or by 0.3 for an early metal's d and 0.7 for a metal's p."}, "notes": ["Our DFT code projects the states on free atoms' orbitals, made orthogonal by Löwdin's method, and our own script averages over energy, so counts and shares are approximate.", "A shell's centre is the mean energy of the middle 80% of its filled states, over all its element's atoms, and its marks are the means around their 10% and 90% points. Its count includes its share of the bonds, so a formally empty shell has one too.", "Energies are from the Fermi level, and states are counted down to −12 eV. A shell may have gaps between its marks, so its centre is a mean and needn't be a level. Weight in a distant band can pull a mark far out, and the centre too.", "Densities of states are of both spins, and are converged to about 5%, except beside narrow peaks and in dips. Those at the Fermi level are averaged over about 0.1 eV, so beside a steep edge they take in its tail.", "The rest of the states lies in shells that aren't named, such as most elements' outer s, or in no orbital, as between the atoms. Most metals' empty p shells aren't projected on, so their neighbours' counts and shares take in part of that weight.", "The remaining notes are on the crystal's structure and ground state.", "r²SCAN puts the magnetic metals Cr, Fe and Co too low in energy beside many of their compounds, so one that has been made can seem unstable, most of all where that element is among its competing phases.", "r²SCAN can give a metal moments that are too large, or that the real one lacks, and can choose the wrong order."], "values": {"filled_shells": {"Co 3d": {"electrons_per_atom": 7.7, "centre_eV": -2.99, "lower_mark_eV": -5.1, "upper_mark_eV": -0.9}, "Ni 3d": {"electrons_per_atom": 8.8, "centre_eV": -2.38, "lower_mark_eV": -4.4, "upper_mark_eV": -0.9}}, "states_at_the_fermi_level_per_eV_per_atom": 0.73, "mean_states_per_eV_per_atom_in_ranges_from_the_fermi_level": {"−1.5 to 0 eV": 1.47, "−0.3 to 0 eV": 0.81, "0 to 0.3 eV": 0.79, "0 to 1.5 eV": 0.91}, "shares_at_the_fermi_level_percent": {"Ni 3d": 44, "Co 3d": 44, "the rest": 12}, "states_at_the_fermi_level_per_eV_per_atom_of_its_element": {"Co 3d": 0.8, "Ni 3d": 0.53}}, "structure": {"cell": {"a": 2.442, "c": 17.765}, "sites": [["Co", "4e", 0, 0, 0.3991], ["Ni", "2a", 0, 0, 0], ["Ni", "4e", 0, 0, 0.2]], "relaxed_in": "r²SCAN", "starting_structure": "a calculated one from the Alexandria database"}, "ground_state": {"method": "r²SCAN", "program": "our DFT code", "energy_above_hull_meV_per_atom": 8, "magnetic_order": "ferromagnetic"}, "notes_on_the_results": {"notes": ["Within 1.5 eV of the Fermi level the density of states, per eV and atom and averaged over about 0.1 eV, is highest (2.79) at −1.35 eV. Within 1.5 eV of the Fermi level it is lowest (0.32) at the upper end of that range."]}, "run_times": {"this_property": ["Our DFT code, r²SCAN single point with density of states (5 atoms, 15×15×15 k-mesh, 27×27×27 k-mesh for the density of states, spin-polarised): 48 s on 16 vCPUs (AMD EPYC)."]}}